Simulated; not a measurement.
{"formula": "HgZnSe2", "space_group": "Pnma", "property": "orbital make-up of the electronic states", "method": {"name": "r²SCAN+rVV10, with Löwdin's projections of the states", "program": "our DFT code", "known_error": "In our tests on 61 crystals, our DFT code and VASP agreed within 0.05 eV on a centre and 1 point on a share nine times in ten, but another choice of orbitals often changes a share by 10 to 60% of itself, and typically moves a centre by 0.1 eV, or by 0.3 for an early metal's d and 0.7 for a metal's p."}, "notes": ["Our DFT code projects the states on free atoms' orbitals, made orthogonal by Löwdin's method, and our own script averages over energy, so counts and shares are approximate.", "A shell's centre is the mean energy of the middle 80% of its filled states, over all its element's atoms, and its marks are the means around their 10% and 90% points. Its count includes its share of the bonds, so a formally empty shell has one too.", "In our tests against measurement (in arXiv:1505.05245 and arXiv:2007.11150), r²SCAN put the d states of Zn and Cd 1.6 to 3.2 eV too high.", "Energies are from the valence-band top, and states are counted down to −17 eV. A shell may have gaps between its marks, so its centre is a mean and needn't be a level. Weight in a distant band can pull a mark far out, and the centre too.", "The shares of the highest filled and the lowest empty state are means over any states that are degenerate with them. Those within 0.3 eV can differ, since a flatter band nearby can outweigh that state.", "These states are calculated without spin–orbit coupling, which would split Hg 5d and Se 4p.", "The remaining notes are on the crystal's structure and ground state.", "Without spin–orbit coupling, a narrow gap in r²SCAN+rVV10 of a compound of Sb, Te, Hg or Tl can be too wide as well as too narrow."], "caution": "Some of these results are doubtful; see the notes after them.", "structure": {"cell": {"a": 10.637, "b": 4.117, "c": 10.807}, "sites": [["Hg", "4c", 0.1343, 0.25, 0.1026], ["Zn", "4c", 0.0377, 0.25, 0.6283], ["Se", "4c", 0.3684, 0.25, 0.043], ["Se", "4c", 0.5058, 0.25, 0.6544]], "relaxed_in": "r²SCAN+rVV10", "starting_structure": "a calculated one from the Alexandria database"}, "values": {"filled_shells": {"Hg 5d": {"electrons_per_atom": 9.9, "centre_eV": -6.73, "lower_mark_eV": -7.3, "upper_mark_eV": -5.6}, "Zn 3d": {"electrons_per_atom": 10.0, "centre_eV": -6.78, "lower_mark_eV": -7.1, "upper_mark_eV": -6.3}, "Se 4p": {"electrons_per_atom": 5.0, "centre_eV": -2.58, "lower_mark_eV": -6.1, "upper_mark_eV": -0.9}}, "shares_within_0.3_eV_of_the_valence_band_top_percent": {"Se 4p": 86, "Hg 5d": 8, "Zn 3d": 2, "the rest": 4}, "shares_within_0.3_eV_of_the_conduction_band_bottom_percent": {"Se 4p": 29, "Hg 5d": 2, "the rest": 69}, "shares_of_the_highest_filled_state_percent": {"Se 4p": 88, "Hg 5d": 8, "Zn 3d": 2, "the rest": 2}, "shares_of_the_lowest_empty_state_percent": {"Se 4p": 23, "Hg 5d": 2, "the rest": 75}}, "ground_state": {"method": "r²SCAN+rVV10", "program": "our DFT code", "energy_above_hull_meV_per_atom": 148, "magnetic_order": "none"}, "notes_on_the_results": {"notes": ["The rest of the states lies in shells that aren't named, such as most elements' outer s, or in no orbital, as between the atoms. At the conduction-band bottom it is so large that the named shells are a poor description. Most metals' empty p shells aren't projected on, so their neighbours' counts and shares take in part of that weight.", "The remaining notes are on the crystal's structure and ground state.", "Another structure of this formula, one from Alexandria in space group I-42d, lies 132 meV per atom below the crystal."]}, "run_times": {"this_property": ["Our DFT code, r²SCAN+rVV10 single point with density of states (16 atoms, 63 k-points, 420-point k-mesh for the density of states): 34 s on 16 vCPUs (AMD EPYC)."]}}